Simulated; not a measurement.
{"formula": "Ag4GeP10", "space_group": "R3m", "property": "lattice thermal conductivity", "of": {"temperature_K": 600}, "method": {"name": "the phonons' Boltzmann equation with three-phonon, four-phonon and isotope scattering but none by electrons, and wave-like tunnelling between branches, on forces from r²SCAN", "program": "The DFT code, phono3py 4.13 and FourPhonon 1.3, with our own scripts for the force constants", "known_error": "In our test on six metals, against the lattice's part in published calculations that have the electrons' scattering, three came within 15% and three were about 2 to 4 times too high, and four carbides and nitrides that we checked for their high values were 4 to 9 times too high."}, "notes": ["The crystal is taken as perfectly ordered, and any mixing of its elements on one kind of site, as in a solid solution, would usually lower the conductivity, and greatly if their masses differ widely.", "The conductivity is a mean over directions, for the perfect lattice as it is at 0 K, whether or not that survives to this temperature.", "The force constants were fitted to the forces in 92 randomly displaced supercells, without the long-range forces of Born charges, which need a gap.", "In r²SCAN the crystal has no gap, or one of under 0.1 eV. Heat that electrons carry, which is most of a good metal's, is left out, and so is their scattering of phonons. In our test, InAs, InSb and black phosphorus, whose calculated gaps are under 0.1 eV, came within 13% of their measured conductivities. Cu, TiC and θ-TaN came within 15% of the lattice's part in published calculations that have that scattering, but W was 4 times as high. Al was about 2 to 3.5 times as high as published even without it. TiN, HfN, TaC and NbC, which were checked for their high values, were 4 to 9 times as high as published lattice parts.", "The strongest bonds set the cubic forces' share, which says little of a loosely held atom.", "The carriers' medians are weighted by the heat that each mode carries, and that of the free path needn't be the product of the other two. These medians follow whichever modes still carry the heat, so more scattering can raise them.", "Branches are counted from the lowest at each wavevector.", "The phonons' mesh has 441 wavevectors, and a listed mode's share of the heat is that of all its equivalent wavevectors together. The modes nearest Γ also stand for the longer waves that the mesh misses, so their shares, and those of the lowest frequencies, depend on the mesh. The four-phonon rates are sampled at random, so the lifetime and share of a mode that is scattered mostly that way can be far off.", "Tunnelling between branches is in the conductivity, and is left out of the shares of the heat and of the medians.", "An element's sites are numbered in the order in which the structure lists them.", "The heat capacity and the diffusivity too are the vibrations' alone.", "The supercells' electrons are smeared by 0.2 eV, which weakens any anomaly that comes from the Fermi surface.", "Wavevectors q are in the reciprocal axes of the conventional cell."], "caution": "Some of these results are doubtful; see the notes after them.", "structure": {"cell": {"a": 7.408, "c": 18.651}, "sites": [["Ag", "3a", 0, 0, 0], ["Ag", "9b", 0.1318, 0.8682, 0.4638], ["Ge", "3a", 0, 0, 0.5884], ["P", "3a", 0, 0, 0.1298], ["P", "9b", 0.1583, 0.8417, 0.3274], ["P", "9b", 0.1732, 0.8268, 0.8329], ["P", "9b", 0.1738, 0.8262, 0.9493]], "relaxed_in": "r²SCAN", "starting_structure": "a calculated one, made by putting other elements into a structure from the Materials Project or the Crystallography Open Database and relaxing it with the learned potential PET-OMat"}, "values": {"conductivity_W_per_m_K": 0.98, "conductivity_by_axis_W_per_m_K": {"a": 0.97, "b": 0.97, "c": 1.0}, "isotopically_pure_conductivity_W_per_m_K": 0.98, "conductivity_in_100_nm_grains_W_per_m_K": 0.76, "conductivity_by_axis_within_one_100_nm_grain_W_per_m_K": {"a": 0.78, "b": 0.78, "c": 0.71}, "frequency_below_which_heat_is_carried_in_100_nm_grains_cm-1": {"50%": 38, "90%": 140}, "percent_of_heat_by_the_lowest_three_branches_in_100_nm_grains": 64, "lattice_thermal_diffusivity_mm2_per_s": 0.48, "isochoric_heat_capacity_MJ_per_m3_K": 2.03, "heat_carriers": {"median_free_path_nm": 22, "median_speed_km_per_s": 2.4, "median_lifetime_ps": 6.0, "percent_of_heat_capacity_that_carries_half_the_heat": 0.3}, "frequency_below_which_heat_is_carried_cm-1": {"50%": 34, "90%": 131}, "percent_of_heat_by_frequency_cm-1": {"0 to 20": 35, "20 to 40": 30, "40 to 60": 8, "60 to 80": 5, "80 to 100": 6, "100 to 120": 3, "120 to 140": 6, "140 to 160": 2, "over 160": 5}, "percent_of_heat_by_branch": {"1": 35, "2": 28, "3": 11, "4": 1, "5": 1, "6": 3, "7 to 45": 22}, "modes_that_carry_the_most_heat": [{"branch": 1, "at": "q = (1/7, 0, 0)", "equivalent_wavevectors": 6, "frequency_cm-1": 18, "speed_km_per_s": 2.5, "lifetime_ps": 34, "percent_of_heat": 10.2}, {"branch": 2, "at": "q = (1/7, 0, 0)", "equivalent_wavevectors": 6, "frequency_cm-1": 20, "speed_km_per_s": 2.6, "lifetime_ps": 27, "percent_of_heat": 8.9}, {"branch": 1, "at": "q = (0, 0, 1/3)", "equivalent_wavevectors": 2, "frequency_cm-1": 15, "speed_km_per_s": 2.4, "lifetime_ps": 80, "percent_of_heat": 5.9}, {"branch": 2, "at": "q = (0, 0, 1/3)", "equivalent_wavevectors": 2, "frequency_cm-1": 15, "speed_km_per_s": 2.4, "lifetime_ps": 80, "percent_of_heat": 5.9}, {"branch": 3, "at": "q = (1/7, 0, 0)", "equivalent_wavevectors": 6, "frequency_cm-1": 37, "speed_km_per_s": 4.4, "lifetime_ps": 5.0, "percent_of_heat": 4.7}, {"branch": 1, "at": "q = (1/7, 0, 1/3)", "equivalent_wavevectors": 6, "frequency_cm-1": 20, "speed_km_per_s": 2.0, "lifetime_ps": 24, "percent_of_heat": 3.8}, {"branch": 1, "at": "q = (0, 1/7, 1/3)", "equivalent_wavevectors": 6, "frequency_cm-1": 28, "speed_km_per_s": 2.5, "lifetime_ps": 12, "percent_of_heat": 2.9}, {"branch": 2, "at": "q = (1/7, 0, 1/3)", "equivalent_wavevectors": 6, "frequency_cm-1": 28, "speed_km_per_s": 3.0, "lifetime_ps": 7.4, "percent_of_heat": 2.6}], "heat_capacity_weighted_anharmonic_linewidth_percent_of_frequency": 6.5, "cubic_forces_at_classical_thermal_displacements_percent_of_harmonic": 25, "four_phonon_percent_of_heat_carrying_phonons_scattering": 23, "tunnelling_percent_of_conductivity": 21}, "ground_state": {"method": "r²SCAN", "program": "dft", "energy_above_hull_meV_per_atom": 32, "magnetic_order": "none"}, "notes_on_the_results": {"notes": ["The conductivity would be 27% higher without four-phonon scattering, and unchanged in the relaxation-time approximation.", "Our own correction for the longest sound waves, which phono3py's mesh samples poorly, gives 16% of the conductivity.", "The grains' walls are taken to scatter every phonon. The conductivity in grains includes 0.20 W/(m K) of tunnelling, which was calculated again with the walls' scattering added to the modes' widths. The values by axis within one grain include tunnelling.", "Tunnelling isn't calculated again for the mean values without four-phonon scattering and with one isotope of each element, but is held at 0.21 W/(m K).", "By the fitted force constants, the lowest optical mode at Γ is 60 cm⁻¹, moving the atoms mostly perpendicular to c, with 77% of its kinetic energy on Ag (77% on Ag2) and 23% on P (13% on P3); and the lowest mode of the waves that double the cell, at q = (1/2, 0, 1/2), is 43 cm⁻¹, moving the atoms mostly perpendicular to c, with 78% of its kinetic energy on Ag (72% on Ag2) and 21% on P. A mode can be low because its atoms are heavy, so these shares needn't show which atom is held most loosely.", "At 600 K its phonons are strongly damped. Heat then also shifts their frequencies, which is left out, and can change the value by a third or more.", "A separate calculation of its harmonic spectrum, by frozen waves, found no imaginary mode at its own wavevectors."]}, "run_times": {"this_property": ["Drawing of randomly displaced supercells: 2 s on 4 vCPUs (AMD EPYC).", "r²SCAN single point, 96 runs: from 17 s (75 atoms, 12 k-points) to 73 s (75 atoms, 36 k-points) on 16 vCPUs (AMD EPYC), summing to 50 min.", "phono3py and FourPhonon, phonon Boltzmann transport with three-phonon scattering and randomly sampled four-phonon processes, after a fit of force constants to given forces (15 atoms, 441 three-phonon q-points): 4.1 min on 16 vCPUs (AMD EPYC).", "Together these used 14 vCPU-hours."]}}